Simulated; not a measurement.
{"formula": "La2Mg3Ni2Al", "space_group": "Cm", "property": "Bader charges", "method": {"name": "r²SCAN, with Bader's analysis of the density", "program": "our DFT code", "known_error": "In our tests on over 100 crystals, our DFT code's and VASP's mean charges of an element differed by 0.01 e in the median, and by about 0.3 e at most, in perchlorates, where our DFT code's match a calculation with all the electrons."}, "notes": ["Sites are numbered by element in the order of the structure's list, and are given only where an element's atoms differ by 0.05 e or more.", "A Bader charge is not an oxidation state: in a salt it's usually smaller, and in an alloy it also counts how the atoms share the space.", "Our own script averages the atoms' charges, and gives any maximum of the density on a bond between two like atoms of a non-metal or metalloid to those atoms.", "Electrons between the atoms, as in an electride, count as an atom's unless the density has a maximum there."], "structure": {"cell": {"a": 9.962, "b": 4.376, "c": 7.843, "beta": 90.43}, "sites": [["La", "2a", 0, 0, 0], ["La", "2a", 0.1042, 0, 0.5156], ["Mg", "2a", 0.3905, 0, 0.3068], ["Mg", "2a", 0.3907, 0, 0.7013], ["Mg", "2a", 0.7083, 0, 0.1963], ["Ni", "2a", 0.2556, 0, 0.985], ["Ni", "2a", 0.8264, 0, 0.5197], ["Al", "2a", 0.7117, 0, 0.811]], "relaxed_in": "r²SCAN", "starting_structure": "a calculated one from the Open Quantum Materials Database"}, "values": {"mean_charges_e": {"La": 1.06, "Mg": 1.15, "Ni": -2.6, "Al": -0.12}, "charges_of_unlike_sites_e": {"La1": 1.03, "La2": 1.08, "Mg1": 1.03, "Mg2": 1.34, "Mg3": 1.08, "Ni1": -2.44, "Ni2": -2.77}, "mean_basin_volumes_Å3": {"La": 25.8, "Mg": 10.2, "Ni": 32.3, "Al": 21.8}, "electrons_outside_the_atoms_per_formula_unit": 0.23}, "ground_state": {"method": "r²SCAN", "program": "our DFT code", "energy_above_hull_meV_per_atom": 17, "magnetic_order": "none"}, "notes_on_the_results": {"notes": ["The density has maxima away from the nuclei, whose 0.23 electrons per formula unit belong to no atom."]}, "run_times": {"this_property": ["Our DFT code, r²SCAN single point with Bader charges (8 atoms, 540 k-points): 16 s on 16 vCPUs (AMD EPYC)."]}}